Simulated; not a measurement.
{"formula": "Cu2NiMn3(PO4)6", "space_group": "P1", "property": "altermagnetism and spin splitting", "method": {"name": "r²SCAN+U (U = 3 eV on Cu, 2.4 eV on Ni and 1.7 eV on Mn)", "program": "dft", "known_error": "Its classing of a given order agreed with a second analysis for all 137 antiferromagnets in our tests, so it is as sure as the calculated order and structure."}, "notes": ["These values belong to the calculated collinear order, which may well not be the real one, and another order would have others.", "The remaining notes are on the crystal's structure and ground state.", "In our tests on ten oxides and oxychlorides of divalent Cu, the gap in r²SCAN with a U missed measured ones by 0.4 eV on average, and was from 1.0 too narrow to 0.4 too wide.", "r²SCAN+U can choose the wrong magnetic order, or give one to a crystal that really has none.", "Where Cu is beyond divalent, the gap and the moments can be false: r²SCAN with a U gave both to LaCuO₃, whose films are paramagnetic metals (Wang et al., arXiv:2504.07369, 2025).", "With a U, an order of the d orbitals can distort a crystal far more than it really does."], "caution": "The crystal's structure or ground state is in some doubt; see the notes after the results.", "values": {"is_altermagnet": false, "largest_spin_moment_within_a_sphere_μB": 2.57}, "structure": {"cell": {"a": 8.169, "b": 8.369, "c": 8.384, "alpha": 91.27, "beta": 119.14, "gamma": 119.14}, "sites": [["Cu", "1a", 0, 0, 0], ["Cu", "1a", 0.008, 0.5102, 0.5077], ["Ni", "1a", 0.2783, 0.1417, 0.8663], ["Mn", "1a", 0.2835, 0.6421, 0.3607], ["Mn", "1a", 0.7147, 0.3539, 0.6449], ["Mn", "1a", 0.7148, 0.8542, 0.1423], ["P", "1a", 0.2037, 0.7466, 0.9695], ["P", "1a", 0.2035, 0.9575, 0.4607], ["P", "1a", 0.4833, 0.5328, 0.7533], ["P", "1a", 0.5136, 0.4696, 0.2612], ["P", "1a", 0.7808, 0.0346, 0.5413], ["P", "1a", 0.7926, 0.2447, 0.0398], ["O", "1a", 0.0186, 0.5849, 0.7656], ["O", "1a", 0.0257, 0.952, 0.2628], ["O", "1a", 0.1475, 0.7467, 0.4121], ["O", "1a", 0.1748, 0.913, 0.9747], ["O", "1a", 0.177, 0.6578, 0.118], ["O", "1a", 0.181, 0.9787, 0.6231], ["O", "1a", 0.3121, 0.2782, 0.1004], ["O", "1a", 0.3188, 0.5787, 0.5932], ["O", "1a", 0.3368, 0.3776, 0.797], ["O", "1a", 0.4262, 0.1227, 0.4917], ["O", "1a", 0.4274, 0.808, 0.9963], ["O", "1a", 0.4403, 0.5443, 0.3624], ["O", "1a", 0.5408, 0.8902, 0.4878], ["O", "1a", 0.5865, 0.2019, 0.0253], ["O", "1a", 0.6088, 0.4895, 0.6906], ["O", "1a", 0.644, 0.625, 0.1973], ["O", "1a", 0.6818, 0.729, 0.9251], ["O", "1a", 0.6995, 0.4444, 0.4219], ["O", "1a", 0.8043, 0.9996, 0.3759], ["O", "1a", 0.8112, 0.2997, 0.8729], ["O", "1a", 0.8128, 0.0666, 0.0386], ["O", "1a", 0.8299, 0.2428, 0.5659], ["O", "1a", 0.9428, 0.0322, 0.7329], ["O", "1a", 0.9993, 0.4, 0.2441]], "relaxed_in": "r²SCAN+U (U = 3 eV on Cu, 2.4 eV on Ni and 1.7 eV on Mn)", "starting_structure": "a calculated one from the Materials Project"}, "ground_state": {"method": "r²SCAN+U", "program": "dft", "energy_above_hull_meV_per_atom": 64, "magnetic_order": "antiferromagnetic", "kind_of_order_is_decided_in_this_method": false}, "notes_on_the_results": {"notes": ["In the calculated order, spins are parallel out to 2.91 Å, and opposed in all of the Mn1–Mn3 pairs at 4.39 Å and in none of the Mn2–Ni pairs at 4.44 Å. An element's sites are numbered as they come in the structure. The real crystal's pattern can be another.", "It isn't an altermagnet, since a translation takes one spin's atoms to the other's, which makes the two spins' bands the same at every k-point. None of the orders that were searched is one.", "The remaining notes are on the crystal's structure and ground state.", "The crystal's relaxation began in space group R3 with 36 atoms in the primitive cell, and didn't keep that symmetry.", "The magnetic order is undecided, since the lowest states are too close to rank with confidence."]}}